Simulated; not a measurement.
{"formula": "Sr2YInS5", "space_group": "Cmc2_1", "property": "surface energy and band edges", "of": {"face": "(0 4 1)", "terminations": ["half a plane of S, with InS at 0.53 Å beneath it as cut", "half a plane of S, with S at 0.53 Å and S at 0.65 Å beneath it as cut"]}, "method": {"name": "r²SCAN on a slab", "program": "dft"}, "notes": ["The cut leaves half of one plane on each side, and a face that ends in a whole plane can have very different values.", "The slab's two sides differ, so its energy and stress are their means, and any pair of numbers is in the order of the terminations.", "The slab is bare and stoichiometric. A learned potential (PET-OMat) chose its cut.", "The remaining notes are on the crystal's structure and ground state.", "The gap in r²SCAN is typically 20 to 30% too narrow, by our tests."], "caution": "Some of these results are doubtful; see the notes after them.", "structure": {"cell": {"a": 4.039, "b": 17.176, "c": 12.698}, "sites": [["Sr", "4a", 0, 0.1121, 0], ["Sr", "4a", 0, 0.1388, 0.3823], ["Y", "4a", 0, 0.2134, 0.6734], ["In", "4a", 0, 0.4722, 0.2364], ["S", "4a", 0, 0.052, 0.6291], ["S", "4a", 0, 0.2846, 0.0284], ["S", "4a", 0, 0.3162, 0.3161], ["S", "4a", 0, 0.3691, 0.6879], ["S", "4a", 0, 0.4918, 0.9191]], "relaxed_in": "r²SCAN", "starting_structure": "a calculated one from the Alexandria database", "slab": {"atoms": 180, "thickness_A": 20.3, "surface_cell": {"a": 8.08, "b": 26.88, "gamma": 85.7}}}, "values": {"mean_surface_energy_J_per_m2": null, "ionisation_energy_eV": null, "electron_affinity_eV": null}, "ground_state": {"method": "r²SCAN", "program": "dft", "energy_above_hull_meV_per_atom": 14, "magnetic_order": "none"}, "notes_on_the_results": {"notes": ["As cut, the slab has an electric field inside, from a polar cut or from charge that passes between its sides, and it wasn't relaxed. Another termination of this face needn't have one. Such a field tilts a slab's levels, and makes its energy depend on its thickness. So its figures are unreliable, and none is given as a value.", "The cut breaks 12.0 Sr–S (2.98 to 3.47 Å), 2.3 In–S (2.79 to 2.86 Å) and 2.3 Y–S (2.68 to 2.83 Å) bonds per nm², for the two new faces together."], "on_the_method": {"known_error": "None applies, since it gives no value."}}, "run_times": {"this_property": ["The learned potential PET-OMat, first guess at the structure, which DFT may not use (18 atoms): 9 s on 4 vCPUs (Intel Xeon).", "The learned potential PET-OMat, screening and relaxations of candidate slabs, 5 runs (at most 128 atoms): from 36 s (1 face) to 5.8 min (14 faces) on 16 vCPUs, summing to 12 min.", "r²SCAN relaxation in a fixed cell, 6 runs (cell with vacuum): from 29 s (36 atoms, 8 k-points, 7 steps) to 2.2 min (162 atoms, 2 k-points, 6 steps) on 16 vCPUs (AMD EPYC), summing to 6.8 min.", "r²SCAN single point, 7 runs: from 18 s (18 atoms, 48 k-points) to 64 s (36 atoms, 10 k-points, cell with vacuum) on 4 vCPUs (AMD EPYC), summing to 3.3 min.", "r²SCAN single point, 21 runs: from 16 s (108 atoms, 1 k-point, cell with vacuum) to 6.2 min (90 atoms, 42 k-points, cell with vacuum) on 16 vCPUs (AMD EPYC), summing to 37 min.", "r²SCAN single point (180 atoms, 21 k-points, cell with vacuum): 13 min on 32 vCPUs (Intel Xeon).", "r²SCAN single point with band energies, 3 runs (cell with vacuum): from 66 s (54 atoms, 10 k-points, bands at 21 k-points) to 9.4 min (162 atoms, 4 k-points, bands at 12 k-points) on 16 vCPUs (AMD EPYC), summing to 17 min.", "r²SCAN single point with band energies, 2 runs (18 atoms, bands at 1 k-point): 16 s (20 k-points) and 19 s (24 k-points) on 4 vCPUs (AMD EPYC).", "HSE06 single point, 4 runs: from 21 s (18 atoms, 24 k-points) to 92 s (108 atoms, 1 k-point, cell with vacuum) on 16 vCPUs (AMD EPYC), summing to 3.8 min.", "Together these used 28 vCPU-hours.", "These runs were for 8 cuts of its faces together."]}}